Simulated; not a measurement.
{"formula": "K2TlPuBr6", "space_group": "P2_1/c", "property": "Bader charges", "method": {"name": "r²SCAN+U (U = 1 eV on Pu), with Bader's analysis of the density", "program": "our DFT code", "known_error": "In our tests on over 100 crystals, our DFT code's and VASP's mean charges of an element differed by 0.01 e in the median, and by about 0.3 e at most, in perchlorates, where our DFT code's match a calculation with all the electrons."}, "notes": ["A Bader charge is not an oxidation state: in a salt it's usually smaller, and in an alloy it also counts how the atoms share the space.", "Our own script averages the atoms' charges, and gives any maximum of the density on a bond between two like atoms of a non-metal or metalloid to those atoms.", "The values leave out spin–orbit coupling.", "The remaining notes are on the crystal's structure and ground state.", "With spin–orbit coupling a gap in r²SCAN+U is usually too narrow, so it needn't be nearer the real one than the gap without.", "r²SCAN+U can choose the wrong magnetic order, or give one to a crystal that really has none."], "caution": "The crystal's structure or ground state is in some doubt; see the notes after the results.", "values": {"mean_charges_e": {"K": 0.87, "Tl": 0.7, "Pu": 1.95, "Br": -0.73}, "mean_basin_volumes_Å3": {"K": 23.4, "Tl": 33.3, "Pu": 21.5, "Br": 44.4}}, "structure": {"cell": {"a": 7.783, "b": 8.529, "c": 13.324, "beta": 122.42}, "sites": [["K", "4e", 0.2033, 0.0898, 0.7408], ["Tl", "2a", 0, 0, 0], ["Pu", "2d", 0.5, 0, 0.5], ["Br", "4e", 0.1369, 0.1722, 0.4401], ["Br", "4e", 0.2607, 0.7155, 0.4192], ["Br", "4e", 0.4119, 0.064, 0.2648]], "relaxed_in": "r²SCAN+U (U = 1 eV on Pu)", "starting_structure": "a calculated one from the Alexandria database"}, "ground_state": {"method": "r²SCAN+U", "program": "our DFT code", "energy_above_hull_meV_per_atom": 22, "magnetic_order": "ferromagnetic", "kind_of_order_is_decided_in_this_method": false}, "notes_on_the_results": {"notes": ["The remaining notes are on the crystal's structure and ground state.", "The ground state's moments on plutonium are the spins alone, without the orbital moments that spin–orbit coupling brings. The real moments on plutonium, and their order, may be quite different, or they may vanish.", "The magnetic order is undecided, since the lowest states are too close to rank with confidence. The spins lie 7.8 Å or more apart and hardly couple, so they would be paramagnetic at all but the lowest temperatures."]}, "run_times": {"this_property": ["Our DFT code, r²SCAN+U single point with Bader charges (20 atoms, 60 k-points, spin-polarised): 61 s on 16 vCPUs (AMD EPYC)."]}}